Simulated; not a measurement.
{"material": "amorphous Hf₉₂Te₈ oxide", "family": "optical oxide films and glasses", "design": {"base": "Hf", "second": "Te", "second_percent": 8, "third": null, "third_percent": 0, "fourth": null, "fourth_percent": 0}, "nominal_atomic_percent": {"Hf": 30.67, "O": 66.67, "Te": 2.67}, "method": "The learned potential PET-MAD-S 1.6 cooled 6 melts of about 100 atoms (starting temperature 4300 to 4500 K) at 95 to 99 K/ps, with its pressure corrected to DFT's, to 45% of their starting temperature, and then to 300 K in a few ps. r²SCAN+rVV10 then relaxed each glass's atoms and volume at 0 K. Springs kept the hot anions from pairing. So fast a quench leaves more disorder than a real glass has, and the composition may really crystallise or unmix. VASP then calculated the cells in r²SCAN+rVV10 at one k-point, without spin. A cell counts as relaxed if no force is over 0.15 eV/Å. A learned potential proposes how the ions follow a strain or a field, and directions in which it slides are pinned. That can leave one cell's modulus a fifth too high. The moduli are Voigt's averages, an upper bound. Neighbours are counted within 1.32 times the cation's usual distance to its three nearest anions, and their means are over the cations. The mean bond length averages each kind of bond's median. The formation energy is from the elements' crystals and molecules, whose runs had their own cutoff and k-meshes, with no correction. The electrons' responses are plain r²SCAN's. The spectrum is of independent electrons on a finer mesh, with the empty bands raised by HSE06's shift. Tauc's line is fitted where α is 30,000 to 200,000 per cm, and no gap is given where it ends well below the cells' lowest transitions. The index is at 633 nm, from ε∞ in a finite field, with that spectrum's dispersion.", "check_against_measurements": {"summary": "Against measurements on dense films and bulk glasses of oxides and oxynitrides, this method's mean error, and its root-mean-square error in a change, were: density 1% low and 5% (45 cases); Young's modulus 18% low and 21% (29 cases); index 1% high and 3% (34 cases); dielectric constant κ 3% low and 37% (76 cases); Tauc gap 13% low and 23% (31 cases, and 1 with no value). Over amorphous materials of all sorts, they were 1% high and 2% for 50 bond lengths, and 1% high and 13% for 53 coordination numbers. No formation energy or thermal conductivity was compared.", "properties": {"density": {"bar": "met", "least_change_taken_as_resolved": "12%"}, "Young's modulus": {"bar": "missed, with an error in a change of 21% (23% among films), against a bar of 11% and 64% for predicting no change", "least_change_taken_as_resolved": "26%"}, "refractive index": {"bar": "missed, with an error in a change of 4.1% among films, against a bar of 3.5% and 19% for predicting no change", "least_change_taken_as_resolved": "7%"}, "dielectric constant κ": {"bar": "missed, with an error in a change of 37% (45% among films), against a bar of 15% and 90% for predicting no change", "least_change_taken_as_resolved": "57%"}, "Tauc gap": {"bar": "missed, with an error in a change of 23%, against a bar of 9% and 39% for predicting no change", "least_change_taken_as_resolved": "26%"}, "mean bond length": {"bar": "missed, with an error in a change of 2.7% among films, against a bar of 2% and 22% for predicting no change", "least_change_taken_as_resolved": "4%"}, "mean coordination number": {"bar": "missed, with an error in a change of 13% (15% among films), against a bar of 10% and 69% for predicting no change", "least_change_taken_as_resolved": "17%"}}}, "density_g_per_cm3": {"mean": 9.141, "standard_error": 0.111, "cells": 6}, "youngs_modulus_gpa": {"mean": 132.875, "standard_error": 7.7, "cells": 6}, "refractive_index": {"mean": 2.11, "standard_error": 0.017, "cells": 4}, "static_dielectric_constant": {"mean": 18.847, "standard_error": 0.576, "cells": 4}, "tauc_gap_ev": {"mean": 4.492, "standard_error": 0.227, "cells": 4}, "mean_coordination": {"mean": 6.34, "standard_error": 0.078, "cells": 6}, "mean_bond_length_angstrom": {"mean": 2.107, "standard_error": 0.004, "cells": 6}, "formation_energy_ev_per_atom": {"mean": -3.509, "standard_error": 0.016, "cells": 6}, "reuss_lower_bound_on_youngs_modulus_gpa": 100.543, "neighbours": {"Hf": {"O": {"number": 6.538, "median_distance_angstrom": 2.115}}, "O": {"Hf": {"number": 3.008, "median_distance_angstrom": 2.115}, "Te": {"number": 0.162, "median_distance_angstrom": 1.955}}, "Te": {"O": {"number": 4.062, "median_distance_angstrom": 1.955}}}, "spectrum": {"note": "Near and below the gap it includes the defect states that so fast a quench leaves.", "photon_energy_ev": [3.5, 4.0, 4.5, 5.0, 5.5, 6.0, 6.5, 7.0, 7.5], "epsilon_2": [0.0, 0.008, 0.125, 0.162, 0.471, 1.044, 2.029, 3.348, 4.657]}, "notes_on_the_results": {"remarks": ["HSE06's highest filled and lowest empty levels at Γ, which may be a defect's, lie 3.98, 4.32, 4.44, 4.26 eV apart in the cells. It puts the six levels on each side of the gap 1.06 eV further apart, on average, than r²SCAN does.", "Tauc's line is fitted to the cells' mean r²SCAN spectrum of independent electrons, raised by that much, where α is 30,000 to 200,000 cm⁻¹. α first reaches 10,000 cm⁻¹ at 4.30 eV and 100,000 cm⁻¹ at 5.90 eV.", "The cells' own indices are 2.107, 2.106, 2.072, 2.154, and those cells' mean density is 9.136 g/cm³."]}, "run_times": ["melt and quench on the learned potential PET-MAD-S 1.6 (with VASP's single points, to correct its pressure), 6 runs (99 to 102 atoms): 5,348 to 7,030 s each on 4 vCPUs (AMD EPYC, Intel Xeon).", "r²SCAN+rVV10 relaxation in VASP, 6 runs (99 to 102 atoms): 356 to 1,684 s each on 16 vCPUs (AMD EPYC, Intel Xeon).", "r²SCAN response to a field in VASP, 4 runs (99 to 102 atoms): 1,382 to 2,427 s each on 16 vCPUs (AMD EPYC).", "r²SCAN+rVV10 force constants in VASP, 4 runs (99 to 102 atoms): 652 to 1,104 s each on 16 vCPUs (AMD EPYC, Intel Xeon).", "r²SCAN+rVV10 elastic constants in VASP, 6 runs (99 to 102 atoms): 853 to 1,842 s each on 16 vCPUs (AMD EPYC, Intel Xeon).", "HSE06 levels in VASP, 4 runs (99 to 102 atoms): 235 to 394 s each on 16 vCPUs (AMD EPYC).", "r²SCAN optical spectrum in VASP, 4 runs (99 to 102 atoms): 587 to 990 s each on 16 vCPUs (AMD EPYC, Intel Xeon)."]}